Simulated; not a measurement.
{"formula": "Y3PdPt2In3", "space_group": "P-62m", "property": "surface energy and work function", "of": {"face": "(1 1 -2 1)", "terminations": ["PdIn, with Y at 0.46 Å beneath it as cut", "2 Pt, with 2 Y at 0.24 Å beneath it as cut"]}, "method": {"name": "r²SCAN on a slab", "program": "dft", "known_error": "In our r²SCAN tests, work functions were 0.2 eV too low on average and up to 0.7 (37 faces of 16 crystals), and five elements' mean surface energies within 21% of measurement; compounds' are untested."}, "notes": ["The surface stress is rough: in our test on one face of a metal, it went from 0.8 to 1.9 N/m with the mesh and the thickness.", "The slab's two sides differ, so its energy and stress are their means, and any pair of numbers is in the order of the terminations.", "The slab is bare and stoichiometric. A learned potential (PET-OMat) chose its cut and starting positions, from which r²SCAN relaxed it, with its middle held. A reconstruction may have been missed, and no other thickness was tried.", "The values leave out spin–orbit coupling."], "values": {"mean_surface_energy_J_per_m2": 1.17, "work_function_eV": [4.03, 3.67], "mean_tensile_surface_stress_averaged_over_directions_N_per_m": 1.2, "outer_atoms_move_out_from_slab_middle_A": [{"Pd": -0.1, "In": 0.06}, {"Pt": -0.27}]}, "structure": {"cell": {"a": 7.677, "c": 3.817}, "sites": [["Y", "3f", 0.4107, 0, 0], ["Pd", "1a", 0, 0, 0], ["Pt", "2d", "1/3", "2/3", 0.5], ["In", "3g", 0.7422, 0, 0.5]], "relaxed_in": "r²SCAN", "starting_structure": "a calculated one from the Open Quantum Materials Database", "slab": {"atoms": 36, "thickness_A": 10.8, "surface_cell": {"a": 8.57, "b": 8.57, "gamma": 101.7}}}, "ground_state": {"method": "r²SCAN", "program": "dft", "energy_above_hull_meV_per_atom": 0, "magnetic_order": "none"}, "notes_on_the_results": {"notes": ["The cut breaks 12.5 Y–In (3.18 to 3.36 Å), 8.3 Y–Pt (3.00 Å), 4.2 Pd–In (2.75 Å), 2.8 Pt–In (2.89 Å) and 1.4 Y–Pd (3.15 Å) bonds per nm², for the two new faces together."]}, "run_times": {"this_property": ["The learned potential PET-OMat, first guess at the structure, which DFT may not use (9 atoms): 10 s on 4 vCPUs (AMD EPYC).", "The learned potential PET-OMat, screening and relaxations of candidate slabs, 3 runs (at most 112 atoms): from 41 s (1 face) to 3.8 min (9 faces) on 16 vCPUs (AMD EPYC), summing to 5.8 min.", "r²SCAN relaxation in a fixed cell, 6 runs (cell with vacuum): from 63 s (18 atoms, 50 k-points, 6 steps) to 6.3 min (54 atoms, 20 k-points, 5 steps) on 16 vCPUs, summing to 14 min.", "r²SCAN single point, 8 runs: from 42 s (18 atoms, 120 k-points, cell with vacuum) to 3.1 min (54 atoms, 45 k-points, cell with vacuum) on 16 vCPUs (Intel Xeon), summing to 13 min.", "r²SCAN single point, 3 runs (9 atoms): from 1.9 min (1,200 k-points) to 2.5 min (1,275 k-points) on 4 vCPUs (Intel Xeon), summing to 6.7 min.", "Together these used 9.2 vCPU-hours.", "These runs were for 6 cuts of its faces together."]}}